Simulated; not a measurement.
{"formula": "Hf3GeO8", "space_group": "P-43m", "property": "point defect", "of": {"defect": "Hf on Ge's site"}, "method": {"name": "HSE06 supercell at one k-point, with the atoms held where r²SCAN left them after a search in PBEsol, and corrected for its size", "program": "VASP 6.6.1, with our DFT code for the band gap and the permittivities, and pydefect 0.10.1 for the correction", "known_error": "This sort of defect wasn't checked systematically, but donors' levels deeper than 0.1 eV were 0.3 eV from measured ones on average, and anion vacancies' 0.5 eV."}, "notes": ["Where Hf has a partly filled d or f shell, its levels are less sure, since its structures and spins come from semilocal functionals, and a hybrid too can misplace such a shell.", "Each charge's spin was chosen at a k-point that splits degenerate levels, and in PBEsol unless another came close there, so a higher one may be the true one. An electron that might trap itself beside it wasn't sought. This Hf has no valence electron left to give once the defect's charge is 0, so at +2 the further holes are on the host's atoms. Only the nearest neighbours are listed, so longer bonds may be left out.", "The remaining notes are on the crystal's structure and ground state.", "The gap in r²SCAN is typically 20 to 30% too narrow, by our tests."], "caution": "Some of these results are doubtful; see the notes after them.", "values": {"host_band_gap_eV": 6.1, "stable_charges": null, "transition_levels": [{"charges": "+2/0", "above_valence_band_eV": null, "below_conduction_band_eV": null}, {"charges": "0/-2", "above_valence_band_eV": null, "below_conduction_band_eV": null}]}, "structure": {"cell": {"a": 5.036}, "sites": [["Hf", "3c", 0, 0.5, 0.5], ["Ge", "1a", 0, 0, 0], ["O", "4e", 0.2043, 0.2043, 0.2043], ["O", "4e", 0.6997, 0.6997, 0.6997]], "relaxed_in": "r²SCAN", "starting_structure": "a calculated one from the Alexandria database"}, "ground_state": {"method": "r²SCAN", "program": "our DFT code", "energy_above_hull_meV_per_atom": 13, "magnetic_order": "none"}, "notes_on_the_results": {"notes": ["Charges from +2 to −2 were calculated, in a supercell of 96 atoms whose images lie 10.1 Å apart. There, at one mean-value k-point, away from Γ, VASP relaxed 16 defect structures with PBEsol, and then, with r²SCAN, the best at each charge that the defect held. A relaxation stops, often at its first step in the second functional, once it is predicted to gain under 4 meV more in the first or 8 meV in the second, and that gain is counted. One that runs out of steps may have up to 50 meV left. The size correction (after Kumagai and Oba) uses a static permittivity of 19.7.", "VASP then ran HSE06 on four of the defect's structures and on the perfect cell, with the atoms held. Those are the states that were stable in r²SCAN or might become so, with any other spin that lay lowest in PBEsol but that neither of the two could hold, and the hybrid hasn't tested any other charge. The valence-band top is the perfect cell's highest level, moved by r²SCAN's step from its k-point to the true top, and the gap of 6.1 eV is HSE06's by our DFT code. These values leave out spin–orbit coupling, which hardly changes the ground state's gap.", "The study in r²SCAN has these doubts. At a charge of −2, but for the move of the conduction-band bottom to HSE06's, electrons are bound hardly more deeply than in the perfect crystal, if at all, and may lie on the host. So that charge isn't counted. A hole traps itself beside it by 0.63 eV, and in the perfect crystal by 0.71 eV, so the defect hardly binds it, and the energy and levels at a charge of +1 aren't counted. Whether a charge more positive than 0 is stable isn't known, since that turns on an energy that this method can't give. Whether a charge more negative than 0 is stable isn't known, since that turns on an energy that this method can't give. The hybrid ran only on its structures, so a level beside a charge of +1 and −2 isn't settled here either.", "As the Fermi level rises through the gap, the defect's charge seems to go from +2 to 0, then −2. (+2/0) isn't settled, and came out 0.68 eV above the valence-band top and 5.42 eV below the conduction-band bottom. It takes more than one electron at once (negative U), and there the charge +1 lies 0.29 eV higher. (0/−2) isn't settled: at a charge of −1, its hole might trap itself in so polar a crystal, and no distortion that would trap it was calculated. Whatever that state's energy, the charges 0 and −2 cross 5.83 eV above the valence-band top and 0.27 eV below the conduction-band bottom. The charge of 0 may not be stable at all, since the state at a charge of −1 may lie lower.", "Counting from the valence-band top, the study from r²SCAN's energies, in the same gap, has (+2/+1) at 0.52 eV; (+1/0) at 0.63 eV; (0/−2) unsettled at 5.75 eV. That study's energy at a charge of +1 isn't plain r²SCAN's, whose self-interaction tends to spread a carrier. The trapped hole's energy is taken from its orbital, as calculated in the same structure without that carrier. Not all of that study's levels are settled.", "At a charge of 0, it has 4 O at 1.98 Å, where Ge had 4 O at 1.78 Å. At a charge of −2, it has 6 O at 1.98 to 2.37 Å, where Ge had 4 O at 1.78 Å. At a charge of +2, it has 7 O at 1.95 to 2.37 Å, where Ge had 4 O at 1.78 Å, and lies 0.3 Å off the site, and one O atom has moved 1.1 Å off its site, and two O have formed a bond of 1.50 Å.", "At a charge of +2, HSE06 leaves a force of 1.2 eV/Å, net of any in the perfect cell, on an atom, so that state might gain up to some tenths of an eV by relaxing. With self-interaction taken out, the study in r²SCAN traps a hole 0.63 eV from the valence-band top, at a charge of +1. Methods can differ by half an eV or more on such a carrier, even on one structure.", "HSE06 often makes so wide a gap too narrow, by a few tenths of an eV or, in the widest, by over 2 eV, so levels may lie further from one edge or both than is given, and one just inside the true gap may be missed.", "Another form of this crystal is 1 meV per atom lower, so this one may be unstable to a distortion that this supercell can't hold."]}, "run_times": {"this_property": ["Our DFT code, r²SCAN single point (12 atoms, 5×5×5 k-mesh): 7 s on 4 vCPUs (AMD EPYC).", "Our DFT code, HSE06 single point with band energies (12 atoms, 54 k-points, bands at 1 k-point): 20 s on 16 vCPUs (AMD EPYC).", "Our DFT code, r²SCAN single point with band energies (12 atoms, 128 k-points, bands at 4 k-points): 7 s on 4 vCPUs (AMD EPYC).", "Our DFT code, r²SCAN DFPT Γ-point phonons, permittivity and Born charges with their ground state (12 atoms, 5×5×5 k-mesh, further k-points of its own for the field's response): 22 s on 16 vCPUs (AMD EPYC).", "pydefect, finite-size charge corrections, 19 runs: 3 to 7 s each on 4 vCPUs, summing to 62 s.", "Its runs, timed or not, include those on the perfect crystal, and the semilocal search for the defect's structures."]}}